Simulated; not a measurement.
{"formula": "Y2FeAl3", "space_group": "P6_3/mmc", "property": "relaxed structure and formation energy", "method": {"name": "r²SCAN", "program": "dft", "known_error": "On magnetic metals in our tests, it missed measured formation enthalpies by 0.08 eV per atom and volumes by 2% on average. Its competing phases and elements may have used any of our builds. Put on one zero, their energies agreed within 0.13 meV per atom in nine of ten, but about one magnetic run in fifty ended in another state."}, "notes": ["A learned potential took the relaxation's first steps, and DFT finished it. No distortion of lower symmetry was looked for, except any that an order of spins or orbitals brings, so the crystal may be unstable against one.", "The hull is built from a list of measured and predicted phases of these elements, in the same method. Most of those were relaxed by a learned potential and then loosely by DFT, which in a few left the potential's cell as it was.", "In our tests the cohesive energies of 22 transition metals missed by 0.4 eV per atom on average, and a compound carries its elements' errors in proportion.", "The states at the Fermi level are averaged over about 0.1 eV.", "The formation energy is relative to hcp Y (ferromagnetic in r²SCAN, unlike the real metal; the moments lower that metal by about 40 meV per Y atom), ferromagnetic bcc Fe and fcc Al.", "r²SCAN puts the magnetic metals Cr, Fe and Co too low in energy beside many of their compounds, so one that has been made can seem unstable, most of all where that element is among its competing phases. In our tests, the formation energies of CoSb, Co₂P, Zr₂Co, HfCo₂, FeGe, FeSi and Cr₃Si lay about 0.1 to 0.2 eV per atom above measured ones, but those of Pt's alloys with Cr or Fe (CrPt₃, FePt, FePt₃ and Fe₃Pt) lay about as far below.", "r²SCAN can give a metal moments that are too large, or that the real one lacks, and can choose the wrong order."], "caution": "Some of these results are doubtful; see the notes after them.", "structure": {"cell": {"a": 5.551, "c": 8.736}, "sites": [["Y", "4f", "1/3", "2/3", 0.0598], ["Fe", "2a", 0, 0, 0], ["Al", "6h", 0.8358, 0.6716, 0.25]], "relaxed_in": "r²SCAN", "before_relaxation": {"source": "a calculated one from the Alexandria database", "space_group": "P6_3/mmc", "cell": {"a": 5.522, "c": 8.621}, "sites": [["Y", "4f", "1/3", "2/3", 0.0534], ["Fe", "2a", 0, 0, 0], ["Al", "6h", 0.8397, 0.6794, 0.25]]}}, "values": {"formation_energy_eV_per_atom": -0.439, "energy_above_hull_meV_per_atom": 12, "cohesive_energy_eV_per_atom": 4.39, "band_gap_eV": 0.0, "states_at_fermi_level_per_eV_per_atom": 0.64, "unenhanced_sommerfeld_coefficient_mJ_per_K2_per_mol_of_atoms": 1.51, "density_g_per_cm3": 4.48, "volume_Å3_per_atom": 19.43, "magnetic_order": "antiferromagnetic", "kind_of_order_is_decided_in_this_method": true, "net_moment_μB_per_formula_unit": 0.0, "dimensions_of_bonding": 3, "is_polar": false, "nearest_neighbours_Å": {"Fe–Al": 2.69, "Y–Al": 3.16}, "neighbours": {"Y": "9 Al (3 at 3.16 and 6 at 3.24 Å), 3 Fe at 3.25 Å and 4 Y (1 at 3.32 and 3 at 3.37 Å)", "Fe": "6 Al at 2.69 Å and 6 Y at 3.25 Å [icosahedron]", "Al": "2 Fe at 2.69 Å, 4 Al (2 at 2.73 and 2 at 2.82 Å) and 6 Y (2 at 3.16 and 4 at 3.24 Å) [icosahedron]"}, "lowest_mixture_of_other_formulas": [{"formula": "YAl2", "space_group": "Fd-3m", "share_of_atoms": 0.4, "formation_energy_eV_per_atom": -0.581, "structure_is_from": "the Materials Project"}, {"formula": "YAl", "space_group": "Pbcm", "share_of_atoms": 0.4, "formation_energy_eV_per_atom": -0.479, "structure_is_by_analogy": true}, {"formula": "Fe5Al", "space_group": "C2/m", "share_of_atoms": 0.2, "formation_energy_eV_per_atom": -0.138, "structure_is_by_analogy": true}], "energy_above_that_mixture_meV_per_atom": 12}, "notes_on_the_results": {"notes": ["Another structure of this formula, one from the Materials Project in space group R-3m, lies 14 meV per atom above the crystal.", "The relaxed crystal is itself among the listed phases, one from Alexandria.", "A non-collinear magnetic order, of which none was calculated, is likely to be lower."]}, "run_times": {"relaxation_and_ground_state": ["The learned potential PET-OMat, first guess at the structure, which DFT may not use (12 atoms): 8 s on 4 vCPUs (Intel Xeon).", "r²SCAN single point, 6 runs (12 atoms): from 11 s (75 k-points, spin-polarised) to 23 s (294 k-points, spin-polarised, light settings) on 4 vCPUs (AMD EPYC), summing to 1.7 min.", "r²SCAN single point, 8 runs (spin-polarised): from 5 s (12 atoms, 245 k-points, light settings) to 34 s (24 atoms, 144 k-points, light settings) on 16 vCPUs (AMD EPYC), summing to 2.5 min.", "r²SCAN relaxation, 2 runs (spin-polarised): 12 s (12 atoms, 245 k-points, 5 steps) and 22 s (24 atoms, 90 k-points, 4 steps) on 16 vCPUs (AMD EPYC).", "r²SCAN single point with band energies (24 atoms, 192 k-points, bands at 120 k-points, spin-polarised): 36 s on 16 vCPUs (AMD EPYC).", "Together these used 65 vCPU-minutes."]}}